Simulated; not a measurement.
{"formula": "Zr2Fe7", "space_group": "C2/m", "property": "plasma frequency and Fermi velocity", "method": {"name": "r²SCAN", "program": "The DFT code and BoltzTraP2 26.3.1", "known_error": "In our tests on 28 metals, its plasma frequencies missed the measured ones by 13% in the median and were mostly too high, most of all in the magnets Fe and FeSn, at 1.7 and 2.6 times the measured."}, "notes": ["BoltzTraP2 interpolated the bands from 1268 irreducible k-points. The sums over the Fermi surface are at 300 K, without spin–orbit coupling. The plasma frequency is Drude's, unscreened. All electrons are taken to have one mean free path λ, which isn't calculated. Correlations that make electrons heavier are left out.", "These are the figures of the magnetic order that is given, and can change much with that order.", "The remaining notes are on the crystal's structure and ground state.", "r²SCAN puts the magnetic metals Cr, Fe and Co too low in energy beside many of their compounds, so one that has been made can seem unstable, most of all where that element is among its competing phases.", "r²SCAN can give a metal moments that are too large, or that the real one lacks, and can choose the wrong order."], "values": {"plasma_frequency_eV": 2.98, "rms_fermi_velocity_1e5_m_per_s": 2.84, "resistivity_times_mean_free_path_1e-16_ohm_m2": 18.4, "lowest_plasma_frequency_eV": 2.76, "highest_plasma_frequency_eV": 3.13, "resistivity_times_mean_free_path_along_best_axis_1e-16_ohm_m2": 17.0, "resistivity_times_mean_free_path_along_worst_axis_1e-16_ohm_m2": 21.4, "spin_polarisation_of_current_percent": 59}, "structure": {"cell": {"a": 4.853, "b": 8.469, "c": 6.354, "beta": 105.22}, "sites": [["Zr", "4i", 0.0904, 0, 0.2599], ["Fe", "2b", 0, 0.5, 0], ["Fe", "4e", 0.25, 0.25, 0], ["Fe", "8j", 0.1184, 0.3334, 0.3449]], "relaxed_in": "r²SCAN", "starting_structure": "a calculated one from the Open Quantum Materials Database"}, "ground_state": {"method": "r²SCAN", "program": "dft", "energy_above_hull_meV_per_atom": 29, "magnetic_order": "ferrimagnetic"}, "notes_on_the_results": {"notes": ["The plasma frequency is 3.13 eV at 17° from [101], 3.03 along [10−1] and 2.76 along b, with a root mean square of 2.98.", "The resistivity times λ is 17.0 × 10⁻¹⁶ Ω m² at 3° from a, 17.6 at 3° from the normal to the ab plane and 21.4 along b, with a harmonic mean of 18.4.", "The mean plasma frequency is 2.65 eV for the majority spin and 1.35 eV for the minority spin, which add in squares. In these sums the two spins have 0.24 and 0.35 states per eV and atom, with root-mean-square velocities of 3.97 and 1.68 × 10⁵ m/s. With one relaxation time, the current's spin polarisation is 59%, in favour of the majority spin.", "The remaining notes are on the crystal's structure and ground state.", "The crystal's relaxation began in space group C2/m with 18 atoms in the primitive cell, and ended within 0.03 Å of a smaller cell in that group."]}, "run_times": {"this_property": ["r²SCAN single point with band energies, 8 runs (9 atoms, 700 k-points, spin-polarised): from 36 s (bands at 244 k-points) to 62 s (bands at 423 k-points) on 16 vCPUs (Intel Xeon), summing to 6.2 min.", "BoltzTraP2, band interpolation and Boltzmann transport, 3 runs (9 atoms): from 7 s (12 bands, 185 irreducible k-points) to 17 s (13 bands, 1,268 irreducible k-points) on 4 vCPUs (AMD EPYC), summing to 32 s.", "Together these used 1.7 vCPU-hours."]}}